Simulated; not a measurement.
{"formula": "Na2TlSb", "space_group": "Fm-3m", "property": "band gap under pressure", "method": {"name": "r²SCAN+rVV10, from cells of slightly less and more volume with the shape and atoms relaxed, at 0 K", "program": "dft", "known_error": "In our tests of r²SCAN on nine mostly stiff crystals without moments, the gap's dE/d ln V was on average 1.0 eV from the measured one and its dE/dP 7 meV per GPa, though a soft crystal's error per GPa can be many times that."}, "notes": ["The remaining notes are on the crystal's structure and ground state.", "The ground state's two gaps alone don't show whether spin–orbit coupling has inverted the bands.", "Without spin–orbit coupling, a narrow gap in r²SCAN+rVV10 of a compound of Sb, Te, Hg or Tl can be too wide as well as too narrow.", "With spin–orbit coupling a gap in r²SCAN+rVV10 is usually too narrow, unless the bands are inverted, so it needn't be nearer the real one than the gap without."], "caution": "Some of these results are doubtful; see the notes after them.", "values": {"gap_slope_with_pressure_meV_per_GPa": 8.3, "gap_slope_with_log_volume_eV": -0.24, "least_direct_gap_slope_with_log_volume_eV": 0.52, "hydrostatic_bulk_modulus_GPa": 29.3}, "structure": {"cell": {"a": 7.487}, "sites": [["Na", "8c", 0.25, 0.25, 0.25], ["Tl", "4a", 0, 0, 0], ["Sb", "4b", 0.5, 0.5, 0.5]], "relaxed_in": "r²SCAN+rVV10", "starting_structure": "a calculated one from the Materials Project"}, "ground_state": {"method": "r²SCAN+rVV10", "program": "dft", "energy_above_hull_meV_per_atom": 10, "band_gap_eV": 0.75, "band_gap_with_spin_orbit_eV": 0.29, "magnetic_order": "none"}, "notes_on_the_results": {"notes": ["With 2% less and more volume (steps of 0.02 in ln V), and the shape and atoms relaxed, the pressure changes by +0.61 and −0.56 GPa, which is a bulk modulus of 29.3 GPa.", "The r²SCAN+rVV10 gap changes by +5 meV when squeezed and by −5 meV when stretched, so dE/d ln V is −0.24 eV and dE/dP is 8.3 meV per GPa.", "The least direct gap changes by −11 meV when squeezed and by +10 meV when stretched, so its dE/d ln V is 0.52 eV and its dE/dP is −17.8 meV per GPa.", "A slope of under 1 eV in the volume is within the method's error, so even its sign is unsure.", "Spin–orbit coupling more than halves the gap in r²SCAN+rVV10, so these values, which leave it out, may be far off.", "The remaining notes are on the crystal's structure and ground state.", "The crystal lies 10 meV per atom above another structure of this formula, one from OQMD in space group Pmmn."]}, "run_times": {"this_property": ["r²SCAN+rVV10 relaxation in a fixed cell, 3 runs (4 atoms, 7×7×7 k-mesh, 1 step): 5 to 7 s each on 4 vCPUs (Intel Xeon), summing to 17 s.", "r²SCAN+rVV10 single point with band energies, 3 runs (4 atoms, 6×6×6 k-mesh): from 6 s (bands at 22 k-points) to 6 s (bands at 23 k-points) on 4 vCPUs (Intel Xeon), summing to 18 s.", "Together these used 2.3 vCPU-minutes."]}}